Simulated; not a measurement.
{"formula": "BaHf(PO4)2", "space_group": "P-3m1", "property": "point defect", "of": {"defect": "La on Ba's site"}, "method": {"name": "r²SCAN supercell at one k-point, searched from several starting structures in PBEsol, corrected for its size, and set against HSE06's band edges", "program": "VASP 6.6.1, with our DFT code for the band edges and the permittivity, and pydefect 0.10.1 for the correction"}, "notes": ["Charges from +1 to −1 were calculated, in a supercell of 96 atoms whose images lie 10.5 Å apart. There, at one mean-value k-point, away from Γ, VASP relaxed twelve defect structures with PBEsol, and then, with r²SCAN, the best at each charge that the defect held. A relaxation stops, often at its first step in the second functional, once it is predicted to gain under 4 meV more in the first or 8 meV in the second, and that gain is counted. One that runs out of steps may have up to 50 meV left. The size correction (after Kumagai and Oba) uses a static permittivity of 8.9 to 13.9 by axis.", "The band edges are HSE06's, by our DFT code, 6.3 eV apart. Aligned by the mean electrostatic potential, HSE06's valence-band top lies 0.80 eV below r²SCAN's, and its conduction-band bottom 0.38 eV above r²SCAN's, whose gap is 5.08 eV with the supercell's settings. These values leave out spin–orbit coupling, which narrows the ground state's gap by 0.02 eV. Unless it is said below, a deep level stays put while those edges move, so its depth changes by that edge's shift.", "Only the nearest neighbours are listed, so longer bonds may be left out.", "The remaining notes are on the crystal's structure and ground state.", "The gap in r²SCAN is typically 20 to 30% too narrow, by our tests."], "caution": "Some of these results are doubtful; see the notes after them.", "structure": {"cell": {"a": 5.263, "c": 7.517}, "sites": [["Ba", "1a", 0, 0, 0], ["Hf", "1b", 0, 0, 0.5], ["P", "2d", "1/3", "2/3", 0.256], ["O", "2d", "1/3", "2/3", 0.0559], ["O", "6i", 0.1752, 0.8248, 0.3292]], "relaxed_in": "r²SCAN", "starting_structure": "a calculated one from the Materials Cloud three-dimensional crystals database, as copied in the data set Massive Atomic Diversity"}, "values": {"stable_charges": null, "transition_levels": null}, "ground_state": {"method": "r²SCAN", "program": "our DFT code", "energy_above_hull_meV_per_atom": 8, "magnetic_order": "none"}, "notes_on_the_results": {"notes": ["The defect's levels aren't settled, since at a charge of −1 a run didn't finish or didn't settle.", "The study goes on without counting those runs of the defect, so none of the numbers below is settled. Started from the distortion around one of the defect's states, the perfect supercell falls by 0.17 eV in PBEsol, and each state's energy may hold a gain of that kind. As the Fermi level rises through the gap, the defect's charge goes from +1 to 0. (+1/0) lies 3.97 eV above the valence-band top and 2.29 eV below the conduction-band bottom: its electron traps itself on a single La (one with 9 O neighbours). That comes from the closed shell's own orbital, counted from the band edge, which avoids the self-interaction that spreads such a carrier. This level moves with that edge, so HSE06's shift is no part of its depth.", "At a charge of +1, it has 9 O at 2.42 to 3.09 Å, where Ba had 12 O at 2.95 to 3.07 Å (of which 3 O are now 3.63 to 3.77 Å away), and lies 0.5 Å off the site. At a charge of 0 the defect has the trapped electron. 100% of its orbital is on one La. The La's 9 bonds to O, of 2.42 to 3.09 Å, change by between −0.03 and +0.38 Å. The La moves 0.31 Å relative to those neighbours.", "Formation energy, not settled: 0.40 eV with the Fermi level in mid-gap (−2.74 eV at the valence-band top and 1.24 eV at the conduction-band bottom), under the conditions of growth that favour the defect most, with chemical potentials, counted from the elements at 0 K, of −5.43 eV for La and −4.20 eV for Ba, in equilibrium with elemental P, solid BaHf₄(PO₄)₆ (structure by analogy), solid HfO₂ from the Materials Project and solid LaPO₄ from the Materials Project. Where the energy is below zero, the defect would form until it had moved the Fermi level.", "At a charge of 0 the defect can capture a hole from the valence-band top, which frees 3.97 eV. Its luminescence isn't settled, since its levels aren't, so these numbers are only for information. The atoms then move, by 6.7 amu^½ Å in mass-weighted distance, and give 1.24 eV to phonons, so the emission peaks at 2.73 eV. Of that relaxation, 0.45 eV is the correction for the cell's size, mostly for the ions' polarisation beyond it. The motion and its forces are only those within the cell. By the forces that set off that motion, the phonons' mean energy is 61 meV, and so the Huang–Rhys factor is 20. That makes the band 0.65 eV wide at half its height in the cold, and 0.71 eV at 300 K. The two states' parabolas cross 1.5 eV up, which is the classical barrier to capture without light. Any error in HSE06's gap passes into these energies.", "At a charge of −1 at least one starting structure didn't settle, or rearranged the whole cell, and is left out. Where La has a partly filled d or f shell, its levels are less sure, since r²SCAN misplaces such a shell. At a charge of −1 the extra electrons spread widely from each of the search's usual starting structures that settled in PBEsol, whose conduction band lies too low. So four distorted starting structures were relaxed again at a k-point where that band lies 0.47 eV higher. None gave a settled structure with those electrons localised in the gap. A DX centre isn't ruled out.", "The remaining notes are on the crystal's structure and ground state.", "The crystal lies 8 meV per atom above another structure of this formula, one from the Materials Project in space group C2/m."], "on_the_method": {"known_error": "Twenty donors' levels were 0.15 eV from measured ones on average, but the seven deeper than 0.1 eV were 0.4 off and the worst 1.4; formation energies were 0.5 eV off for Schottky and Frenkel pairs, nearly all in halides, and a like calculation of neutral oxygen vacancies was 0.8 eV off."}}, "run_times": {"this_property": ["Our DFT code, r²SCAN single point (12 atoms, 75 k-points): 4 s on 4 vCPUs (AMD EPYC).", "Our DFT code, HSE06 single point with band energies (12 atoms, 36 k-points, bands at 1 k-point): 23 s on 16 vCPUs (AMD EPYC).", "Our DFT code, r²SCAN single point with band energies (12 atoms, 144 k-points, bands at 4 k-points): 5 s on 4 vCPUs (AMD EPYC).", "Our DFT code, r²SCAN DFPT Γ-point phonons, permittivity and Born charges with their ground state (12 atoms, 75 k-points, further k-points of its own for the field's response): 17 s on 16 vCPUs (AMD EPYC).", "pydefect, finite-size charge corrections, 21 runs: 2 to 5 s each on 4 vCPUs, summing to 62 s.", "Its runs, timed or not, include those on the perfect crystal, and any on an element, but not those behind its hull of competing phases."]}}